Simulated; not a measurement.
{"formula": "Pd4Pt3Cu2", "space_group": "C2/m", "property": "relaxed structure and formation energy", "method": {"name": "r²SCAN", "program": "dft", "known_error": "On alloys and other crystals with few anions or none in our tests, it missed measured formation enthalpies by 0.05 eV per atom and volumes by 1.5% on average. Its competing phases and elements may have used any of our builds. Put on one zero, their energies agreed within 0.13 meV per atom in nine of ten, but about one magnetic run in fifty ended in another state."}, "notes": ["A learned potential took the relaxation's first steps, and DFT finished it. No distortion of lower symmetry was looked for, except any that an order of spins or orbitals brings, so the crystal may be unstable against one.", "The values with spin–orbit coupling rest on a further run, with no atom moved. All the others leave it out.", "The hull is built from a list of measured and predicted phases of these elements, in the same method. Most of those were relaxed by a learned potential and then loosely by DFT, which in a few left the potential's cell as it was.", "In our tests the cohesive energies of 22 transition metals missed by 0.4 eV per atom on average, and a compound carries its elements' errors in proportion.", "The states at the Fermi level are averaged over about 0.1 eV.", "A label such as Pd1 counts that element's sites, in the structure's order.", "The formation energy is relative to fcc Pd (ferromagnetic in r²SCAN, unlike the real metal; the moments lower that metal by about 10 meV per Pd atom), fcc Pt and fcc Cu.", "Our list of phases has no other structure of this formula, so none was compared."], "values": {"formation_energy_eV_per_atom": -0.087, "energy_above_hull_meV_per_atom": 13, "cohesive_energy_eV_per_atom": 4.67, "band_gap_eV": 0.0, "states_at_fermi_level_per_eV_per_atom": 1.02, "unenhanced_sommerfeld_coefficient_mJ_per_K2_per_mol_of_atoms": 2.42, "density_g_per_cm3": 14.66, "volume_Å3_per_atom": 14.32, "magnetic_order": "none", "formation_energy_with_spin_orbit_eV_per_atom": -0.087, "band_gap_with_spin_orbit_eV": 0.0, "states_at_fermi_level_with_spin_orbit_per_eV_per_atom": 1.01, "dimensions_of_bonding": 3, "is_polar": false, "nearest_neighbours_Å": {"Pd–Cu": 2.64, "Pt–Cu": 2.64, "Pt–Pt": 2.68, "Pd–Pt": 2.69}, "neighbours": {"Pd1": "3 Cu (1 at 2.64 and 2 at 2.68 Å), 4 Pt (1 at 2.70, 2 at 2.71 and 1 at 2.79 Å) and 5 Pd (2 at 2.76, 1 at 2.78 and 2 at 2.80 Å) [cuboctahedron]", "Pd2": "6 Pt (2 at 2.69, 2 at 2.75 and 2 at 2.80 Å), 2 Cu at 2.69 and 2.72 Å and 4 Pd (2 at 2.76, 1 at 2.77 and 1 at 2.78 Å) [cuboctahedron]", "Pt1": "2 Pt at 2.68 Å, 6 Pd (4 at 2.69 and 2 at 2.70 Å) and 4 Cu at 2.76 Å [cuboctahedron]", "Pt2": "3 Cu (1 at 2.64 and 2 at 2.69 Å), 2 Pt at 2.68 and 2.83 Å and 7 Pd at 2.71 to 2.80 Å [cuboctahedron]", "Cu": "5 Pd at 2.64 to 2.72 Å, 5 Pt (1 at 2.64, 2 at 2.69 and 2 at 2.76 Å) and 2 Cu at 2.70 Å [cuboctahedron]"}, "lowest_mixture_of_other_formulas": [{"formula": "Pd2PtCu", "space_group": "Cmmm", "share_of_atoms": 0.444, "formation_energy_eV_per_atom": -0.102, "structure_is_from": "Alexandria"}, {"formula": "PdPt2Cu", "space_group": "Imma", "share_of_atoms": 0.333, "formation_energy_eV_per_atom": -0.122, "structure_is_by_analogy": true}, {"formula": "Pd5Pt2Cu", "space_group": "Immm", "share_of_atoms": 0.222, "formation_energy_eV_per_atom": -0.067, "structure_is_by_analogy": true}], "energy_above_that_mixture_meV_per_atom": 13}, "structure": {"cell": {"a": 11.585, "b": 3.888, "c": 6.03, "beta": 108.32}, "sites": [["Pd", "4i", 0.2225, 0, 0.3245], ["Pd", "4i", 0.4459, 0, 0.6745], ["Pt", "2a", 0, 0, 0], ["Pt", "4i", 0.1143, 0, 0.6773], ["Cu", "4i", 0.3307, 0, 0.999]], "relaxed_in": "r²SCAN", "before_relaxation": {"source": "a calculated one from the Alexandria database", "space_group": "C2/m", "cell": {"a": 11.731, "b": 3.928, "c": 6.096, "beta": 108.44}, "sites": [["Pd", "4i", 0.2225, 0, 0.3247], ["Pd", "4i", 0.4459, 0, 0.6738], ["Pt", "2a", 0, 0, 0], ["Pt", "4i", 0.114, 0, 0.6765], ["Cu", "4i", 0.3309, 0, 0.9991]]}}, "notes_on_the_results": {"notes": ["The relaxed crystal is itself among the listed phases, one from Alexandria.", "No lower state came from starting with parallel or opposed spins."]}, "run_times": {"relaxation_and_ground_state": ["The learned potential PET-MAD, first guess at the structure, which DFT may not use (9 atoms): 16 s on 4 vCPUs (AMD EPYC).", "r²SCAN single point, 3 runs (9 atoms): from 12 s (270 k-points, light settings) to 17 s (288 k-points, light settings) on 4 vCPUs (AMD EPYC), summing to 44 s.", "r²SCAN single point, 16 runs: from 8 s (9 atoms, 270 k-points, spin-polarised, light settings) to 38 s (18 atoms, 144 k-points, spin-polarised, light settings) on 16 vCPUs (AMD EPYC), summing to 3.7 min.", "r²SCAN relaxation, 2 runs (9 atoms, 5 steps): 13 s (288 k-points) and 22 s (784 k-points) on 16 vCPUs (AMD EPYC).", "r²SCAN single point with band energies (9 atoms, 360 k-points, bands at 465 k-points): 19 s on 16 vCPUs (AMD EPYC).", "r²SCAN single point with density of states (9 atoms, 240 k-points, 1,920-point k-mesh for the density of states): 14 s on 16 vCPUs (AMD EPYC).", "r²SCAN+SOC single point with density of states (9 atoms, 240 k-points, 1,920-point k-mesh for the density of states): 67 s on 16 vCPUs (AMD EPYC).", "Together these used 99 vCPU-minutes."]}}